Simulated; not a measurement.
{"formula": "K2IrO4", "space_group": "C2/m", "property": "effective masses", "method": {"name": "r²SCAN without spin–orbit coupling or phonons, as the bare bands' conductivity masses, averaged over each edge's carriers at 300 K", "program": "The DFT code and BoltzTraP2 26.3.1"}, "notes": ["A carrier's mass is the harmonic mean over directions.", "The distance to the next band is the least at one k-point, among the states within 0.1 eV of the edge.", "The masses are averaged over magnetic domains.", "Spin–orbit coupling on its heavy atoms can change the masses markedly.", "The moments are held in their order, which a real crystal may have lost at 300 K. Another order, even of nearly the same energy, can halve or double a heavy mass.", "The remaining notes are on the crystal's structure and ground state.", "The ground state's two gaps alone don't show whether spin–orbit coupling has inverted the bands.", "The magnetic orders were compared without spin–orbit coupling, which is strong on Ir, and can change which is lowest.", "r²SCAN can choose the wrong magnetic order, or give one to a crystal that really has none."], "caution": "Some of these results are doubtful; see the notes after them.", "values": {"electron_mass_mₑ": 4.4, "electron_masses_by_direction_mₑ": {"along b": 2.1, "at 5° from c": 5.5, "at 5° from the normal to the bc plane": 46}, "electron_density_of_states_mass_mₑ": 6.5, "effective_density_of_conduction_states_at_300_K_per_cm3": 4.2e+20, "distance_to_the_next_conduction_band_of_its_spin_eV": 0.24, "hole_mass_mₑ": 9.9, "hole_masses_by_direction_mₑ": {"along b": 6.6, "along c": 8.9, "normal to the bc plane": 26}, "hole_density_of_states_mass_mₑ": 8.5, "effective_density_of_valence_states_at_300_K_per_cm3": 6.3e+20, "distance_to_the_next_valence_band_of_its_spin_eV": 0.37}, "structure": {"cell": {"a": 11.108, "b": 3.158, "c": 6.6, "beta": 117.68}, "sites": [["K", "4i", 0.3377, 0, 0.3173], ["Ir", "2a", 0, 0, 0], ["O", "4i", 0.0427, 0, 0.3024], ["O", "4i", 0.3763, 0, 0.9451]], "relaxed_in": "r²SCAN", "starting_structure": "a calculated one from the Alexandria database"}, "ground_state": {"method": "r²SCAN", "program": "dft", "energy_above_hull_meV_per_atom": 3, "magnetic_order": "antiferromagnetic"}, "notes_on_the_results": {"notes": ["The gap of these bands, 0.21 eV, is well under HSE06's, 1.44, but HSE06 can overstate the gaps of such compounds, so either may be the nearer.", "The real crystal may be a metal, without these band edges.", "The magnetic cell is twice as large as the crystal's primitive cell. That folds the bands, so the next band can be the same one, brought from another wavevector.", "The remaining notes are on the crystal's structure and ground state.", "In its magnetic order, a distortion strains the crystal by up to 0.5% and shifts atoms by up to 0.01 Å, which is averaged out in the structure that is given.", "Without a U, the gap in r²SCAN of a compound with moments on an open d shell can be several times too narrow."], "on_the_method": {"known_error": "We have no test on magnets or on bands as narrow as its electrons' and holes', whose masses depend strongly on the functional, and whose real carriers often hop as small polarons."}}, "run_times": {"this_property": ["r²SCAN single point with band energies, 5 runs (14 atoms, 480 k-points, spin-polarised): from 35 s (bands at 141 k-points) to 2.0 min (bands at 320 k-points) on 16 vCPUs (Intel Xeon), summing to 5.1 min.", "BoltzTraP2, band interpolation and Boltzmann transport (14 atoms, 8 bands, 390 irreducible k-points): 3 s on 4 vCPUs (AMD EPYC).", "Together these used 82 vCPU-minutes."]}}